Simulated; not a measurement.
{"formula": "C18H20CuN2O4", "space_group": "P-1", "property": "effective masses", "method": {"name": "r²SCAN+rVV10 without spin–orbit coupling or phonons, as the bare bands' conductivity masses, averaged over each edge's carriers at 300 K", "program": "The DFT code and BoltzTraP2 26.3.1", "known_error": "We have no test on magnets or on crystals of molecules or on bands as narrow as its electrons', whose masses depend strongly on the functional, and whose real carriers often hop as small polarons."}, "notes": ["A carrier's mass is the harmonic mean over directions.", "The distance to the next band is the least at one k-point, among the states within 0.1 eV of the edge.", "A density-of-states mass is that of one band with both spins which would hold as many carriers.", "The moments are held in their order, which a real crystal may have lost at 300 K. Another order, even of nearly the same energy, can halve or double a heavy mass.", "Values are capped at 50 mₑ. A heavier mass is only rough, and the interpolation's noise can make it far too light.", "Coordinates of k are in the reciprocal axes of the conventional cell.", "The remaining notes are on the crystal's structure and ground state.", "r²SCAN binds monovalent Cu in oxides too weakly against divalent Cu and the metal, by about 0.1 eV for each Cu atom in our test against measurement. So it makes Cu₂O unstable against CuO and Cu, though the real one is stable.", "Without a U, the gap in r²SCAN+rVV10 of a compound with moments on an open d shell can be several times too narrow.", "r²SCAN+rVV10 can choose the wrong magnetic order, or give one to a crystal that really has none."], "caution": "Some of these results are doubtful; see the notes after them.", "structure": {"cell": {"a": 6.2, "b": 7.882, "c": 8.506, "alpha": 71.92, "beta": 79.29, "gamma": 86.71}, "sites": [["N", "2i", 0.216, 0.9023, 0.8538], ["H", "2i", 0.0157, 0.5367, 0.3408], ["H", "2i", 0.0694, 0.5661, 0.1232], ["H", "2i", 0.0383, 1.0128, 0.6987], ["H", "2i", 0.0851, 0.62, 0.7378], ["H", "2i", 0.2389, 0.3504, 0.0387], ["H", "2i", 0.2756, 0.176, 0.2649], ["H", "2i", 0.3159, 0.7962, 0.4442], ["H", "2i", 0.3326, 0.3658, 0.5265], ["H", "2i", 0.4427, 0.3575, 0.2474], ["H", "2i", 0.4892, 0.1424, 0.3832], ["Cu", "1a", 0, 0, 0], ["C", "2i", 0.0544, 0.4777, 0.763], ["C", "2i", 0.2614, 0.3708, 0.7819], ["C", "2i", 0.3364, 0.8168, 0.1857], ["C", "2i", 0.3372, 0.317, 0.9333], ["C", "2i", 0.3888, 0.3272, 0.646], ["C", "2i", 0.4035, 0.8257, 0.8783], ["C", "2i", 0.4151, 0.7628, 0.3385], ["C", "2i", 0.4423, 0.2142, 0.2635], ["C", "2i", 0.4643, 0.7761, 0.0443], ["O", "2i", 0.1492, 0.9037, 0.1822], ["O", "2i", 0.173, 0.9389, 0.6922]], "relaxed_in": "r²SCAN+rVV10", "starting_structure": "a measured one from the Crystallography Open Database"}, "values": {"electron_mass_mₑ": 39, "electron_masses_by_direction_mₑ": {"at 20° from the normal to the ab plane": 18, "at 9° from a": 48, "normal to the ac plane": "over 50"}, "electron_density_of_states_mass_mₑ": 9.7, "effective_density_of_conduction_states_at_300_K_per_cm3": 7.6e+20, "conduction_bottom_at": "zone-boundary point k = (0.5, −0.5, 0)", "distance_to_the_next_conduction_band_of_its_spin_eV": 0.94, "distance_to_the_conduction_bottom_of_the_other_spin_eV": 0.93, "hole_mass_mₑ": 3.0, "hole_masses_by_direction_mₑ": {"at 5° from a": 1.1, "at 9° from b": 20, "at 8° from the normal to the ab plane": "over 50"}, "hole_density_of_states_mass_mₑ": 3.5, "effective_density_of_valence_states_at_300_K_per_cm3": 1.6e+20, "valence_top_at": "zone-boundary point k = (0, 0.5, 0.5)", "distance_to_the_next_valence_band_of_its_spin_eV": 0.06, "distance_to_the_valence_top_of_the_other_spin_eV": 0.08}, "ground_state": {"method": "r²SCAN+rVV10", "program": "dft", "energy_above_hull_meV_per_atom": 229, "magnetic_order": "ferromagnetic", "kind_of_order_is_decided_in_this_method": false}, "notes_on_the_results": {"notes": ["Electrons, whose edge lies at the zone-boundary point k = (0.5, −0.5, 0): 17.7 mₑ at 20° from the normal to the ab plane, 48.1 at 9° from a and 3600 normal to the ac plane, with a harmonic mean of 38.7. Their density-of-states mass, that of one band with both spins which would hold as many carriers as all their valleys do, is 9.74 mₑ. At the edge's own wavevector, the next band of its spin lies 1.08 eV higher. Among the states within 0.1 eV of the edge, that vertical distance falls to about 0.94 eV. The other spin's edge lies about 0.93 eV higher.", "Holes, whose edge lies at the zone-boundary point k = (0, 0.5, 0.5): 1.06 mₑ at 5° from a, 19.7 at 9° from b and 67 at 8° from the normal to the ab plane, with a harmonic mean of 2.98. Their density-of-states mass, that of one band with both spins which would hold as many carriers as all their valleys do, is 3.46 mₑ. At the edge's own wavevector, the next band of its spin lies 0.17 eV lower. Among the states within 0.1 eV of the edge, that vertical distance falls to about 0.06 eV. The other spin's edge lies about 0.08 eV lower.", "The gap of these bands, 1.55 eV, is well under HSE06's, 3.14, but HSE06 can overstate the gaps of such compounds, so either may be the nearer.", "The remaining notes are on the crystal's structure and ground state.", "The magnetic order is undecided, since the lowest states are too close to rank with confidence.", "The gap depends on the order: in r²SCAN+rVV10 and on the same k-points, another state, with opposed spins and no net moment, has a gap that is 0.06 eV wider."]}, "run_times": {"this_property": ["r²SCAN+rVV10 single point with band energies, 5 runs (45 atoms, 120 k-points, spin-polarised): from 39 s (bands at 291 k-points) to 70 s (bands at 320 k-points) on 16 vCPUs (AMD EPYC), summing to 4.3 min.", "BoltzTraP2, band interpolation and Boltzmann transport (45 atoms, 6 bands, 600 irreducible k-points): 6 s on 4 vCPUs (AMD EPYC).", "Together these used 69 vCPU-minutes."]}}